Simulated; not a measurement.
{"formula": "Ti8BiSb2", "space_group": "C2/m", "property": "Bader charges", "method": {"name": "r²SCAN, with Bader's analysis of the density", "program": "our DFT code", "known_error": "In our tests on over 100 crystals, our DFT code's and VASP's mean charges of an element differed by 0.01 e in the median, and by about 0.3 e at most, in perchlorates, where our DFT code's match a calculation with all the electrons."}, "notes": ["Sites are numbered by element in the order of the structure's list, and are given only where an element's atoms differ by 0.05 e or more.", "A Bader charge is not an oxidation state: in a salt it's usually smaller, and in an alloy it also counts how the atoms share the space.", "Our own script averages the atoms' charges, and gives any maximum of the density on a bond between two like atoms of a non-metal or metalloid to those atoms.", "Electrons between the atoms, as in an electride, count as an atom's unless the density has a maximum there.", "The values leave out spin–orbit coupling.", "The remaining notes are on the crystal's structure and ground state.", "r²SCAN can give a metal moments that are too large, or that the real one lacks, and can choose the wrong order."], "caution": "The crystal's structure or ground state is in some doubt; see the notes after the results.", "values": {"mean_charges_e": {"Ti": 0.59, "Bi": -1.47, "Sb": -1.64}, "charges_of_unlike_sites_e": {"Ti1": 0.43, "Ti2": 0.69, "Ti3": 0.75, "Ti4": 0.51}, "mean_basin_volumes_Å3": {"Ti": 14.8, "Bi": 30.0, "Sb": 29.5}}, "structure": {"cell": {"a": 16.258, "b": 3.82, "c": 7.162, "beta": 110.89}, "sites": [["Ti", "4i", 0.0791, 0, 0.4576], ["Ti", "4i", 0.1777, 0, 0.928], ["Ti", "4i", 0.351, 0, 0.7774], ["Ti", "4i", 0.4558, 0, 0.2587], ["Bi", "2a", 0, 0, 0], ["Sb", "4i", 0.2939, 0, 0.3333]], "relaxed_in": "r²SCAN", "starting_structure": "a calculated one from the Alexandria database"}, "ground_state": {"method": "r²SCAN", "program": "our DFT code", "energy_above_hull_meV_per_atom": 75, "magnetic_order": "antiferromagnetic"}, "notes_on_the_results": {"notes": ["The remaining notes are on the crystal's structure and ground state.", "In its magnetic order, a distortion strains the crystal by up to 0.2% and shifts atoms by up to 0.01 Å, which is averaged out in the structure that is given."]}, "run_times": {"this_property": ["Our DFT code, r²SCAN single point with Bader charges (22 atoms, 240 k-points, spin-polarised): 6.2 min on 16 vCPUs (Intel Xeon)."]}}